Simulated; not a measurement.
{"formula": "KCuZrS3", "space_group": "Cmcm", "property": "point defect", "of": {"defect": "Zr vacancy"}, "method": {"name": "HSE06 supercell at one k-point, with the atoms held where r²SCAN left them after a search in PBEsol, and corrected for its size", "program": "VASP 6.6.1, with our DFT code for the band gap and the permittivities, and pydefect 0.10.1 for the correction"}, "notes": ["Charges from +2 to −4 were calculated, in a supercell of 60 atoms whose images lie 9.8 Å apart. There, at one mean-value k-point, away from Γ, VASP relaxed 32 defect structures with PBEsol, and then, with r²SCAN, the best at each charge that the defect held. A relaxation stops, often at its first step in the second functional, once it is predicted to gain under 4 meV more in the first or 8 meV in the second, and that gain is counted. One that runs out of steps may have up to 50 meV left. The size correction (after Kumagai and Oba) uses a static permittivity of 7 to 56 by axis.", "At a charge of −2 or above, the vacancy's holes can bond the anions around it in many ways. So further starting structures brought those anions together, or moved one towards the empty site. The most promising new structures, if any, were also relaxed in r²SCAN, and count where it finds them clearly lower. A still lower one isn't ruled out.", "Only the nearest neighbours are listed, so longer bonds may be left out.", "The remaining notes are on the crystal's structure and ground state.", "r²SCAN puts Cu's and Ag's filled d levels too high, so such a compound's gap is typically 0.6 to 1.1 eV too narrow, and can close."], "caution": "Some of these results are doubtful; see the notes after them.", "values": {"host_band_gap_eV": 1.49, "stable_charges": null, "transition_levels": [{"charges": "0/-4", "above_valence_band_eV": null, "below_conduction_band_eV": null}]}, "structure": {"cell": {"a": 3.753, "b": 14.108, "c": 9.807}, "sites": [["K", "4c", 0, 0.2557, 0.25], ["Cu", "4c", 0, 0.5342, 0.25], ["Zr", "4a", 0, 0, 0], ["S", "4c", 0, 0.9368, 0.25], ["S", "8f", 0, 0.379, 0.5544]], "relaxed_in": "r²SCAN", "starting_structure": "a calculated one from the Materials Project"}, "ground_state": {"method": "r²SCAN", "program": "our DFT code", "energy_above_hull_meV_per_atom": 0, "magnetic_order": "none"}, "notes_on_the_results": {"notes": ["VASP then ran HSE06 on four of the defect's structures and on the perfect cell, with the atoms held. Those are the states that were stable in r²SCAN or might become so, and the hybrid hasn't tested any other charge. The valence-band top is the perfect cell's highest level, moved by r²SCAN's step from its k-point to the true top, and the gap of 1.5 eV is HSE06's by our DFT code.", "As the Fermi level rises through the gap, the defect's charge seems to go from 0 to −4. (0/−4) isn't settled: at a charge of −1, a further hole may well be held like the one before it, but this method can't show by how much. The charge of 0 may not be stable at all, since the state at a charge of −2 may lie lower. No positive state was found to be stable in the gap.", "Counting from the valence-band top, the study from r²SCAN's energies, in the same gap, has (0/−4) unsettled at 0.69 eV. Not all of that study's levels are settled.", "At a charge of −4, its 6 nearest S (at first 2.60 Å away) move about 0.2 Å outwards, and its 4 nearest Cu (at first 3.13 Å away) move by under 0.05 Å on average. At a charge of 0, one S atom nearby moves 2.0 Å towards the site, and then has 2 S at 2.10 Å.", "These further numbers aren't settled. By HSE06's own states, at 0, −3 and −4, (0/−4) lies 0.74 eV below the conduction-band bottom."], "on_the_method": {"known_error": "This sort of defect wasn't checked systematically, but donors' levels deeper than 0.1 eV were 0.3 eV from measured ones on average, and anion vacancies' 0.5 eV."}}, "run_times": {"this_property": ["Our DFT code, r²SCAN single point (12 atoms, 48 k-points): 14 s on 4 vCPUs (Intel Xeon Platinum 8375C).", "Our DFT code, HSE06 single point with band energies (12 atoms, 81 k-points, bands at 2 k-points): 2.0 min on 16 vCPUs (Intel Xeon).", "Our DFT code, r²SCAN single point with band energies (12 atoms, 80 k-points, bands at 4 k-points): 18 s on 4 vCPUs (Intel Xeon).", "Our DFT code, r²SCAN DFPT Γ-point phonons, permittivity and Born charges with their ground state (12 atoms, 120 k-points, 675-point k-mesh for the density and further k-points of its own for the field's response): 2.8 min on 16 vCPUs (AMD EPYC).", "pydefect, finite-size charge corrections, 35 runs: 2 to 5 s each on 4 vCPUs, summing to 93 s.", "Its runs, timed or not, include those on the perfect crystal, and the semilocal search for the defect's structures."]}}